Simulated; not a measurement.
{"title": "On Co(0001) with an adatom, one Co atom takes 2 Cl and then 2 PMe₃", "sort": "ligands on a metal's adatom", "process": "A model of a step in thermal atomic layer etching. Materials and reagents are varied systematically, so this pair needn't be a known or workable etch.", "surface": "Co(0001) with an adatom. The reacting atom is the added Co. It starts with 3 Co as neighbours.", "notation": "Each energy is that of its equation's right side less the left, so it's negative where energy is released. What isn't in square brackets is a gas. PMe₃ is trimethylphosphine.", "series": [{"series": "On metals with an adatom, a metal atom takes 2 Cl and then 2 PMe₃", "what_changes": "the surface", "here": "Co(0001) with an adatom"}, {"series": "On Co(0001) with an adatom, one Co atom takes 2 Cl and then 2 of a neutral base", "what_changes": "the ligand", "here": "PMe₃"}, {"series": "On Co(0001) with an adatom, one Co atom takes 2 Cl and then one PMe₃ after another", "what_changes": "their number", "here": 2}], "method": {"slab": "The slab was cut from the crystal at r²SCAN+rVV10's lattice, with 3 atomic layers, of which the lowest is held at the bulk's places. One further atom sits where the crystal would go on. For this record DFT relaxed all but the 25 held atoms of the slab's 76 (Co₇₆), in a periodic cell of 12.32 by 12.32 Å at 60° (1.31 nm²) that is 25 Å high.", "dft": "Plane-wave PAW DFT in our DFT code, with a cutoff of 570 eV (around which the plane waves fade out), a 3×3 mesh of k-points centred on Γ, Gaussian smearing of 0.1 eV and a dipole correction. Each gas is one molecule in a box, at the same cutoff. Structures were converged on r²SCAN+rVV10's own forces, to 0.03 eV/Å unless a doubt says otherwise, by our optimiser, in which a learned potential only chooses the next point. Each energy is then a single point with a search for lower electronic states, magnetic ones included. That search keeps the metal's magnetic order.", "search": "Each changed surface was searched with the potential PET-MAD-S 1.6, learned from r²SCAN without spin, with D3(BJ) added, in 144 relaxations from random starts, short hot dynamics and ligands placed anew. The lowest forms were then annealed and ranked again by a second learned potential, for further starts. Only forms in which every ligand is whole and bonded to the reacting atom, and no other metal atom has moved by over 1.6 Å, were counted. Each ligand also had to be no more than 0.3 Å further from the adatom than from the terrace. Molecules' shapes and spins were searched with the learned potential OrbMol-v2. DFT relaxed the lowest one or few of each, and its own lowest is given. A lower form may exist.", "crystal": "The bulk crystal is Co in the space group P6_3/mmc, relaxed in r²SCAN+rVV10, with a 22×22×12 mesh of k-points."}, "known_errors": ["This sort of step hasn't been checked against measurements on surfaces.", "A search with twice the effort and another seed led DFT to a form of one of the changed surfaces over 0.1 eV lower in 11 of 46 repeated cases (by up to 1.33 eV). Those repeats were made without any deeper search. On halides, slabs with 1.5 to 2.1 times the atoms changed 12 cases' energies by 0.076 eV on average (2.1% of their mean size), and by at most 0.22. VASP, on the same structures and where it found the same total moments, changed 26 cases' energies by 0.035 eV on average (1.3% of their mean size), and by at most 0.18. A finer k-mesh changed 24 cases' energies by 0.007 eV on average (0.2% of their mean size), and by at most 0.08.", "Molecules and crystals passed our check of the changes between like cases, against measured or tabulated enthalpies, which include the vibrations that these energies lack. r²SCAN+rVV10's mean errors, with their shares of the enthalpies' mean size, were 0.17 eV (5%) for 19 sublimations of halides, 0.10 eV (9%) for 13 gaseous dimers and adducts, 0.31 eV (33%) for 9 gas reactions that each exchange two to four F for Cl (half of it from InF₃ alone) and 0.33 eV (35%) for 4 reactions that form gaseous acetylacetonates. In the first two groups its values mostly lie above the enthalpies. On r²SCAN+rVV10's structures the four shares were 4, 8, 50 and 52% in HSE06-D3(BJ); 11, 10, 39 and 46% in rev-vdW-DF2; 43, 42, 41 and 53% in RPBE; 4, 5, 35 and 24% in ωB97M-V.", "Energies are electronic ones, extrapolated to no smearing, with no zero-point, thermal or entropy terms and no spin–orbit coupling. They hold for this slab and coverage, and the slab's size wasn't varied for this case.", "These are differences between minima. No barrier was calculated, nor any decomposition of the ligands, and each gas is the one written molecule, though some would condense or form larger ones."], "doubts": ["Some of these results are doubtful; see the notes after them."], "values": [{"quantity": "energy to take up the last ligand", "definition": "[the surface with 2 Cl and 1 PMe₃ on its Co atom] + PMe₃ → [the surface with 2 Cl and 2 PMe₃ on its Co atom]", "eV": {"r²SCAN+rVV10": -1.25, "rev-vdW-DF2": -1.14, "RPBE": 0.13}}, {"quantity": "energy for the atom to leave with its ligands", "definition": "[the surface with 2 Cl and 2 PMe₃ on its Co atom] → [the surface without its Co atom] + CoCl₂(PMe₃)₂", "eV": {"r²SCAN+rVV10": 3.62, "rev-vdW-DF2": 3.14, "RPBE": 0.45}, "agreement": "The 2 methods with dispersion agree on the sign, and span 0.48 eV, or 13% of r²SCAN+rVV10's value. RPBE, without dispersion, has the same sign as r²SCAN+rVV10."}, {"quantity": "energy of the whole removal from this site", "definition": "[the starting surface] + 2 HCl + 2 PMe₃ → [the surface without its Co atom] + CoCl₂(PMe₃)₂ + H₂", "eV": {"r²SCAN+rVV10": -2.97, "rev-vdW-DF2": -2.44, "RPBE": -2.05}, "agreement": "The 2 methods with dispersion agree on the sign, and span 0.53 eV, or 18% of r²SCAN+rVV10's value. RPBE, without dispersion, has the same sign as r²SCAN+rVV10."}, {"quantity": "energy of the whole removal from the bulk crystal", "definition": "[one Co atom's share of the bulk crystal] + 2 HCl + 2 PMe₃ → CoCl₂(PMe₃)₂ + H₂", "eV": {"r²SCAN+rVV10": -2.12, "rev-vdW-DF2": -1.36, "RPBE": -1.21}, "agreement": "The 2 methods with dispersion agree on the sign, and span 0.76 eV, or 36% of r²SCAN+rVV10's value. RPBE, without dispersion, has the same sign as r²SCAN+rVV10."}], "notes": ["In the search for the surface with 2 Cl and 1 PMe₃ on its Co atom, the learned potential met a form 2.47 eV below its own lowest, in which a ligand broke up or bonded to another atom than a metal's, and which DFT didn't calculate. That form was passed over, so the state may be metastable.", "In the search for the surface with 2 Cl and 2 PMe₃ on its Co atom, the learned potential met a form 1.98 eV below its own lowest, in which a ligand broke up or bonded to another atom than a metal's, and which DFT didn't calculate. That form was passed over, so the state may be metastable.", "For CoCl₂(PMe₃)₂, a form whose total moment is 2 μB smaller lies only 0.07 eV higher in r²SCAN+rVV10. The other methods didn't calculate it."], "states": {"about": "All of these are r²SCAN+rVV10's, unless a key names another method. An atom's number is its place in the cell, and a bonded neighbour is any atom within about 1.3 times the sum of the covalent radii. Atoms' moments are Hirshfeld's. Where a molecule has no bound empty level, its LUMO is a state of its box. A d band's centre is taken from 10 eV below the Fermi level to 5 eV above. The dipole is the whole cell's, and is positive where its positive end is on top. Numbers differ from state to state. Positions are those of the reacting atom, its ligands and their bonded neighbours, or of the atoms around a vacancy, with the vacuum along +z.", "each": [{"state": "the starting surface", "formula": "Co₇₆", "bonded_neighbours_Å": {"Co76": "Co69 2.24, Co68 2.25, Co64 2.25"}, "bonds_that_tie_it_to_the_surface_Å": {"Co76": [2.24, 2.25, 2.25]}, "bader_charges_e": {"Co76": 0.11}, "moments_muB": {"cell": 134.24, "Co76": 2.3}, "work_function_eV": 4.73, "d_band_centres_from_the_fermi_level_eV": {"Co76": -2.08}, "cell's_moment_by_method_muB": {"r²SCAN+rVV10": 134.2, "rev-vdW-DF2": 128.9, "RPBE": 128.9}, "dipole_e_Å": 0.25, "positions_Å": "Co64 9.86 4.18 9.93; Co68 8.59 6.41 9.95; Co69 11.16 6.42 9.93; Co76 9.89 5.67 11.62"}, {"state": "the surface with 2 Cl and 1 PMe₃ on its Co atom", "formula": "Co₇₆PC₃H₉Cl₂", "other_starts_relaxed_by_dft_lie_higher_by_eV": [0.34, 0.41], "bonded_neighbours_Å": {"Co76": "P79 2.24, Co69 2.27, Co68 2.37, Co64 2.47, Cl78 2.46, Cl77 2.58"}, "bonds_that_tie_it_to_the_surface_Å": {"Co76": [2.27, 2.37, 2.47]}, "ligands'_bonds_to_metal_atoms_Å": ["Cl: Cl77–Co63 2.40, Cl77–Co67 2.46, Cl77–Co68 2.42, Cl77–Co76 2.58", "Cl: Cl78–Co60 2.48, Cl78–Co64 2.44, Cl78–Co65 2.46, Cl78–Co76 2.46", "PMe₃: P79–Co76 2.24"], "rise_from_its_starting_place_Å": 0.13, "bader_charges_e": {"Co76": 0.43, "Cl77": -0.6, "Cl78": -0.61, "P79": 1.74, "sum over the ligands": -1.02}, "moments_muB": {"cell": 132.92, "Co76": 1.92, "Cl77": 0.09, "Cl78": 0.09, "P79": -0.01}, "work_function_eV": 3.85, "d_band_centres_from_the_fermi_level_eV": {"Co76": -1.63}, "dipole_e_Å": 0.88}, {"state": "the surface with 2 Cl and 2 PMe₃ on its Co atom", "formula": "Co₇₆P₂C₆H₁₈Cl₂", "other_starts_relaxed_by_dft_lie_higher_by_eV": [0.0], "bonded_neighbours_Å": {"Co76": "P78 2.31, P91 2.32, Co69 2.41, Co65 2.43, Co64 2.56"}, "bonds_that_tie_it_to_the_surface_Å": {"Co76": [2.41, 2.43, 2.56]}, "ligands'_bonds_to_metal_atoms_Å": ["Cl: Cl77–Co56 2.34, Cl77–Co60 2.39, Cl77–Co65 2.49, Cl77–Co76 2.69", "PMe₃: P78–Co76 2.31", "PMe₃: P91–Co76 2.32", "Cl: Cl104–Co68 2.40, Cl104–Co69 2.53, Cl104–Co73 2.35, Cl104–Co76 2.69"], "rise_from_its_starting_place_Å": 0.41, "bader_charges_e": {"Co76": 0.4, "Cl77": -0.6, "P78": 1.69, "P91": 1.68, "Cl104": -0.61, "sum over the ligands": -1.03}, "moments_muB": {"cell": 132.55, "Co76": 1.82, "Cl77": 0.1, "P78": 0.0, "P91": 0.0, "Cl104": 0.1}, "work_function_eV": 3.42, "d_band_centres_from_the_fermi_level_eV": {"Co76": -1.4}, "cell's_moment_by_method_muB": {"r²SCAN+rVV10": 132.6, "rev-vdW-DF2": 128.5, "RPBE": 128.9}, "dipole_e_Å": 1.19, "positions_Å": "Co56 13.57 2.13 9.99; Co60 11.06 2.10 10.01; Co64 9.79 4.23 9.98; Co65 12.31 4.27 10.06; Co68 8.61 6.42 10.00; Co69 11.09 6.38 10.06; Co73 9.87 8.56 10.00; Co76 11.10 5.00 12.04; Cl77 12.37 2.63 11.94; P78 12.68 5.84 13.51; C79 14.38 5.23 13.26; C80 12.90 7.65 13.44; C81 12.57 5.60 15.33; H82 14.73 5.50 12.25; H83 14.41 4.14 13.34; H84 15.06 5.68 13.99; H85 13.67 7.97 14.15; H86 11.96 8.15 13.68; H87 13.20 7.94 12.43; H88 13.46 6.02 15.80; H89 12.52 4.54 15.57; H90 11.69 6.10 15.73; P91 9.41 4.10 13.34; C92 9.38 4.69 15.08; C93 7.64 4.37 12.95; C94 9.44 2.29 13.61; H95 8.50 4.29 15.59; H96 9.33 5.78 15.10; H97 10.27 4.37 15.61; H98 7.02 4.07 13.80; H99 7.36 3.75 12.09; H100 7.46 5.42 12.71; H101 9.33 1.78 12.65; H102 10.39 1.99 14.05; H103 8.62 2.00 14.27; Cl104 9.68 7.29 11.96"}, {"state": "PMe₃", "formula": "PC₃H₉", "bader_charges_e": {"P1": 1.6}}, {"state": "the surface without its Co atom", "formula": "Co₇₅", "moments_muB": {"cell": 129.37}, "work_function_eV": 5.03, "dipole_e_Å": -0.01}, {"state": "CoCl₂(PMe₃)₂", "formula": "CoP₂C₆H₁₈Cl₂", "other_starts_relaxed_by_dft_lie_higher_by_eV": [0.07], "bonded_neighbours_Å": {"Co1": "Cl2 2.20, Cl3 2.20, P4 2.28, P17 2.28"}, "bader_charges_e": {"Co1": 0.9, "Cl2": -0.67, "Cl3": -0.67, "P4": 1.76, "P17": 1.76}, "moments_muB": {"molecule": 3.0, "Co1": 2.42, "Cl2": 0.18, "Cl3": 0.18}, "homo_lumo_gap_eV": {"r²SCAN+rVV10": 1.77}, "positions_Å": "Co1 8.12 10.51 9.55; Cl2 6.37 10.09 8.28; Cl3 8.00 11.04 11.68; P4 9.24 8.53 9.57; C5 8.18 7.31 10.41; C6 9.62 7.74 7.97; C7 10.80 8.44 10.50; H8 8.66 6.33 10.46; H9 7.24 7.24 9.86; H10 7.96 7.67 11.41; H11 10.01 6.73 8.11; H12 10.35 8.34 7.43; H13 8.70 7.71 7.38; H14 11.56 9.06 10.01; H15 10.63 8.85 11.50; H16 11.17 7.42 10.58; P17 9.00 12.39 8.60; C18 7.79 13.73 8.81; C19 10.52 13.08 9.33; C20 9.32 12.37 6.81; H21 7.59 13.86 9.87; H22 6.85 13.43 8.32; H23 8.14 14.66 8.37; H24 10.76 14.05 8.91; H25 10.37 13.17 10.41; H26 11.35 12.40 9.16; H27 10.13 11.68 6.59; H28 9.59 13.36 6.44; H29 8.42 12.02 6.30"}, {"state": "HCl", "formula": "HCl", "bonded_neighbours_Å": {"H1": "Cl2 1.28"}, "bader_charges_e": {"H1": 0.29, "Cl2": -0.29}}, {"state": "H₂", "formula": "H₂", "bonded_neighbours_Å": {"H1": "H2 0.74"}, "bader_charges_e": {"H1": 0.0, "H2": 0.0}}]}, "notes_on_the_results": {"doubts": ["In the surface with 2 Cl and 2 PMe₃ on its Co atom a ligand lies over 0.3 Å nearer to a terrace atom than to the adatom. No form that DFT relaxed kept to that limit, so it was waived."]}, "run_times": ["r²SCAN+rVV10 relaxation in our DFT code, with the learned potential PET-OMat choosing the steps, 7 runs (75 to 104 atoms): 1,235 to 5,112 s each on 32 vCPUs (AMD EPYC, Intel Xeon).", "r²SCAN+rVV10 single point in our DFT code, with a search for lower electronic states, 7 runs (75 to 104 atoms): 621 to 1,843 s each on 32 vCPUs (AMD EPYC, AMD EPYC 9755, Intel Xeon).", "rev-vdW-DF2 single point in our DFT code, with a search for lower electronic states, 4 runs (75 to 104 atoms): 205 to 684 s each on 32 vCPUs (AMD EPYC, Intel Xeon).", "RPBE single point in our DFT code, with a search for lower electronic states, 4 runs (75 to 104 atoms): 249 to 597 s each on 32 vCPUs (AMD EPYC 9755, Intel Xeon).", "search for low forms with the learned potential PET-MAD and D3(BJ), 5 runs (75 to 104 atoms): 700 to 1,576 s each on 16 vCPUs (AMD EPYC, Intel Xeon).", "anneals by molecular dynamics, and relaxations with a learned potential, and not DFT, 3 runs (75 to 104 atoms): 44 to 81 s each on one shared H100.", "search for a molecule's low forms with the learned potential OrbMol-v2, 4 runs (2 to 29 atoms): 9 to 88 s each on 8 vCPUs (AMD EPYC, Intel Xeon).", "r²SCAN+rVV10 relaxation of a molecule in our DFT code, with the learned potential OrbMol-v2 choosing the steps, 5 runs (2 to 29 atoms): 10 to 267 s each on 16 vCPUs (AMD EPYC).", "r²SCAN+rVV10 single point of a molecule in our DFT code, with a search for lower electronic states, 3 runs (2 to 13 atoms): 37 to 38 s each on 8 vCPUs (AMD EPYC).", "rev-vdW-DF2 single point of a molecule in our DFT code, with a search for lower electronic states, 3 runs (2 to 13 atoms): 16 to 22 s each on 8 vCPUs (AMD EPYC).", "RPBE single point of a molecule in our DFT code, with a search for lower electronic states, 3 runs (2 to 13 atoms): 8 to 13 s each on 8 vCPUs (AMD EPYC).", "r²SCAN+rVV10 single point of a molecule in our DFT code, with a search for lower electronic states, 2 runs (29 atoms): 99 to 150 s each on 16 vCPUs (AMD EPYC).", "rev-vdW-DF2 single point of a molecule in our DFT code, with a search for lower electronic states (29 atoms): 48 s on 16 vCPUs (AMD EPYC).", "RPBE single point of a molecule in our DFT code, with a search for lower electronic states (29 atoms): 28 s on 16 vCPUs (AMD EPYC).", "r²SCAN+rVV10 single point of the bulk crystal in our DFT code, with a search for lower electronic states (2 atoms): 6 s on 16 vCPUs (AMD EPYC).", "rev-vdW-DF2 single point of the bulk crystal in our DFT code, with a search for lower electronic states (2 atoms): 6 s on 16 vCPUs (AMD EPYC).", "RPBE single point of the bulk crystal in our DFT code, with a search for lower electronic states (2 atoms): 4 s on 16 vCPUs (AMD EPYC)."]}